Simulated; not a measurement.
{"guest": "F", "face": "CoSi₂(110)", "about": "F on the face and between the atoms under it. That bears on whether it gathers at the face of a growing film of CoSi2, or is buried in it. The face was cut from the crystal with a = 5.35 Å, with Co and Si outermost.", "coverage": "4 F atoms in the cell, or 4.9 on each nm². One goes under the face while the others stay on their sites.", "method": "Plane-wave PAW DFT in VASP 6.6.1, with its usual datasets at 450 eV. rev-vdW-DF2 made the structures, from the proposals of the learned potential PET-MAD. RPBE, BEEF-vdW and r²SCAN+rVV10 are single points on those, with all lengths scaled to each one's own lattice. The face is an ideal one, in a small cell with no other defect, and energies are electronic unless they say otherwise. The slab is Co24Si48, 9.5 Å thick with its lowest 24 atoms held, in a cell of 0.81 nm² by 23 Å. Its k-mesh is 2×2 shifted for structures and 4×4 shifted for energies, which are extrapolated from a Gaussian smearing of 0.2 eV, and have a dipole correction. The slab's runs have no spin, and each state was tested for a magnet from one start in rev-vdW-DF2. Against rev-vdW-DF2's, lengths are +0.7% in RPBE, +0.2% in BEEF-vdW, -0.7% in r²SCAN+rVV10. A depth is measured from the surface that a ball of radius 4 Å traces as it rolls over the film's nuclei. An atom is on the face where that is negative, shallow down to 2.15 Å, and deep from there to 4.3 Å.", "search": "PET-MAD relaxed 64 layers on the lone atom's sites, and DFT 2 of them. The layer is the lowest whose atoms all stay apart and on the face. The atom that goes under is PET-MAD's most weakly bound, among those whose removal moves no other by over 0.9 Å, if there are any. PET-MAD relaxed 480 starts of that atom, on the face and under it, and found 86 minima that leave the other atoms on their sites. DFT relaxed the lowest few of each zone, and also started in up to three shallow holes where PET-MAD has no minimum. A zone's state is the lowest that ended there. Any structure in which whole planes of the film had slid was set aside, even if lower, since these values are for the unfaulted film. PET-MAD then tried 192 bands between near minima, and 96 pushes of the atom. A top is the highest saddle that DFT converged on the lowest route that was found between two states, and was followed down on both sides. A route may begin at any site on the face whose depth is less than −0.8 Å, since moves along the face are taken to be easier. A lower state or route may exist, and a hop this near the face needn't have the bulk's barrier. Last, as a test, each buried state with a film atom over 0.6 Å off its clean site was shaken at random, by about 0.08 Å an atom, and relaxed again. One such shake can miss an unstable state.", "known_errors": ["Our check against measurements, mostly quoted ones, had only lone atoms in pure metals, with no halogen and only two on a lattice site. It added the interstitials' zero-point energies. For the deepest H's energy against the enthalpy of solution in the bulk, in 14 cases (H), rev-vdW-DF2 was off by a mean 0.11 eV (24% of their mean size), and by 21% in the changes between them, which met our mark. The first figure is 42% in RPBE, 52% in BEEF-vdW and 23% in r²SCAN+rVV10. For the face's state against the deepest, beside the enthalpy of segregation, in 15 cases (C, S, Si and H), rev-vdW-DF2 was off by a mean 0.29 eV (23% of their mean size), and by 56% in the changes between them, which missed our mark. The first figure is 25% in RPBE, 25% in BEEF-vdW and 30% in r²SCAN+rVV10. Those on a lattice site were off by 0.70 eV (50%) and 0.75 eV (79%), against measurements that we had marked beforehand as weak.", "For the barriers against measured ones, most of which are of diffusion in the bulk and were set beside the inner hop's, in 15 cases (C, H, N and O), rev-vdW-DF2 was off by a mean 0.24 eV (18% of their mean size), and by 34% in the changes between them, which missed our mark. The first figure is 17% in RPBE, 19% in BEEF-vdW and 19% in r²SCAN+rVV10.", "In random samples, the differences between a case's states and tops moved by a mean 0.01 eV (1% of their mean size) and at most 0.10 eV, in 174 cases, with two more k-points each way in rev-vdW-DF2. Lone atoms' formation energies then moved by a mean 0.01 eV (1% of their mean size) and at most 0.14 eV, in 171 cases. The Bader charges' grid wasn't tested.", "Our DFT code, a second code with its own datasets, differed on the energies between states and tops by a mean 0.02 eV (1% of their mean size) and at most 0.14 eV, in 122 cases, and in r²SCAN+rVV10 by a mean 0.02 eV (1% of their mean size) and at most 0.15 eV, in 122 cases. It didn't repeat the formation energies.", "On lattice sites, a larger slab moved those differences in rev-vdW-DF2 by a mean 0.11 eV (13% of their mean size) and at most 0.53 eV, in 18 cases, and the formation energies by a mean 0.09 eV (5% of their mean size) and at most 0.59 eV, in 20 cases.", "Between the atoms, a larger slab moved those differences in rev-vdW-DF2 by a mean 0.08 eV (4% of their mean size) and at most 0.37 eV, in 9 cases, and the formation energies by a mean 0.05 eV (4% of their mean size) and at most 0.20 eV, in 9 cases.", "With three times the starts, on the same potential, 1 of 119 states and 1 of 15 tops were new or over 0.05 eV lower."], "states": {"on the face": {"mean_formation_energy_eV": {"from": "HF less ½ H2, in the gas", "rev-vdW-DF2": -1.07, "RPBE": -0.86, "BEEF-vdW": -1.05, "r²SCAN+rVV10": -1.16, "range": "0.30 eV, 29% of their mean size", "signs": "agree"}, "in_rev-vdW-DF2": {"depth_Å": -1.66, "height_over_the_clean_face's_outermost_atoms_Å": 1.6, "nearest_neighbours_Å": {"Si": [1.66]}, "nearest_other_guest_Å": 3.87, "bader_charge_e": -0.85, "largest_move_of_a_film_atom_Å": 0.18, "strain_energy_of_the_film_without_its_guests_on_the_structures_mesh_eV": 0.59, "wavenumbers_cm-1": "70 125 568", "it_and_its_neighbours_Å": "F 0.00 0.00 1.60; Si 0.39 0.55 0.08; F 2.36 -3.45 1.50; F -4.04 1.08 1.50; F 2.23 3.16 1.46"}}, "shallow": {"energy_over_that_on_the_face_eV": {"rev-vdW-DF2": 3.37, "RPBE": 3.62, "BEEF-vdW": 3.52, "r²SCAN+rVV10": 3.58, "range": "0.25 eV, 7% of their mean size", "signs": "agree"}, "in_rev-vdW-DF2": {"depth_Å": 2.12, "height_over_the_clean_face's_outermost_atoms_Å": -2.11, "nearest_neighbours_Å": {"Si": [1.84, 1.84], "Co": [1.93]}, "nearest_other_guest_Å": 4.71, "bader_charge_e": -0.94, "largest_move_of_a_film_atom_Å": 0.82, "strain_energy_of_the_film_without_its_guests_on_the_structures_mesh_eV": 2.99, "wavenumbers_cm-1": "156 331 491", "it_and_its_neighbours_Å": "F 0.00 0.00 -2.11; Si -0.90 -1.33 -1.20; Si 0.93 1.23 -1.09; Co -0.04 -0.04 -4.04; F -3.30 -2.06 1.57; F -0.65 2.86 1.58; F -0.53 -4.08 1.49"}}, "deep": {"energy_over_that_on_the_face_eV": {"rev-vdW-DF2": 3.24, "RPBE": 3.38, "BEEF-vdW": 3.34, "r²SCAN+rVV10": 3.4, "range": "0.16 eV, 5% of their mean size", "signs": "agree"}, "in_rev-vdW-DF2": {"depth_Å": 2.55, "height_over_the_clean_face's_outermost_atoms_Å": -2.73, "nearest_neighbours_Å": {"Si": [1.81, 1.93], "Co": [2.06]}, "nearest_other_guest_Å": 5.13, "bader_charge_e": -0.94, "largest_move_of_a_film_atom_Å": 1.17, "strain_energy_of_the_film_without_its_guests_on_the_structures_mesh_eV": 3.49, "wavenumbers_cm-1": "131 281 341", "it_and_its_neighbours_Å": "F 0.00 0.00 -2.73; Si 0.87 -0.87 -4.06; Si -0.41 0.71 -0.99; Co -1.54 -0.71 -3.89; F -1.57 -4.39 1.46; F 0.64 -0.40 2.35; F -2.27 2.17 1.58"}}}, "barriers": {"rates": "By transition-state theory for one atom, at kT/h over the highest in free energy of the top and the two states, with no tunnelling or count of equivalent paths. Only that atom vibrates, harmonically and as in rev-vdW-DF2, with modes under 50 cm⁻¹ raised to that. At a top it has the two modes across its own motion.", "°C": [200, 300, 400], "from the face to the shallow state": {"route": "PET-MAD's route has 6 saddles, of which DFT tried the highest 4.", "inward": {"barrier_eV": {"rev-vdW-DF2": 3.72, "RPBE": 4.0, "BEEF-vdW": 3.89, "r²SCAN+rVV10": 4.04, "range": "0.32 eV, 8% of their mean size"}, "rev-vdW-DF2_zero_point_change_to_the_top_eV": -0.01, "rev-vdW-DF2_prefactor_at_300_°C_per_s": "1.7e+12", "log10_rate_constant_per_s": {"rev-vdW-DF2": [-27.3, -20.4, -15.5], "RPBE": [-30.2, -22.8, -17.6], "BEEF-vdW": [-29.1, -21.9, -16.8], "r²SCAN+rVV10": [-30.7, -23.2, -17.9], "range": [3.4, 2.8, 2.4]}}, "outward": {"no_single_barrier_or_rate": "On PET-MAD the route passes a minimum 3.3 eV under this state, at a depth of -1.3 Å, from which it has to climb 1.6 eV. If it is that deep, it would hold the atom, and the top's height wouldn't give the time that this way takes.", "top_over_this_state_eV": {"rev-vdW-DF2": 0.35, "RPBE": 0.37, "BEEF-vdW": 0.37, "r²SCAN+rVV10": 0.46, "range": "0.11 eV, 28% of their mean size"}}, "top_in_rev-vdW-DF2": {"depth_Å": 2.29, "height_over_the_clean_face's_outermost_atoms_Å": -2.44, "nearest_neighbours_Å": {"Si": [1.8, 1.81]}, "nearest_other_guest_Å": 4.42, "bader_charge_e": -1.0, "largest_move_of_a_film_atom_Å": 1.19, "strain_energy_of_the_film_without_its_guests_on_the_structures_mesh_eV": 3.11, "wavenumbers_cm-1": "193 374", "it_and_its_neighbours_Å": "F 0.00 0.00 -2.44; Si 1.27 -0.86 -1.49; Si -0.66 0.06 -4.12; F -2.88 -3.38 1.33; F -0.48 0.52 1.92; F -3.29 2.85 1.50"}, "minima_on_its_two_sides_in_rev-vdW-DF2": {"outer": {"is": "shallow", "depth_Å": 2.1, "eV_against_the_top_on_the_structures_mesh": -0.34}, "inner": {"is": "deep", "depth_Å": 2.34, "eV_against_the_top_on_the_structures_mesh": -0.38}}}, "from the shallow state to the deep state": {"route": "PET-MAD's route has 5 saddles, of which DFT tried the highest 4.", "inward": {"barrier_eV": {"rev-vdW-DF2": 0.35, "RPBE": 0.37, "BEEF-vdW": 0.37, "r²SCAN+rVV10": 0.46, "range": "0.11 eV, 28% of their mean size"}, "rev-vdW-DF2_zero_point_change_to_the_top_eV": -0.03, "rev-vdW-DF2_prefactor_at_300_°C_per_s": "6.6e+12", "log10_rate_constant_per_s": {"rev-vdW-DF2": [9.3, 10.0, 10.4], "RPBE": [9.1, 9.8, 10.2], "BEEF-vdW": [9.1, 9.8, 10.3], "r²SCAN+rVV10": [8.1, 9.0, 9.6], "range": [1.2, 1.0, 0.8]}}, "outward": {"barrier_eV": {"rev-vdW-DF2": 0.49, "RPBE": 0.62, "BEEF-vdW": 0.55, "r²SCAN+rVV10": 0.63, "range": "0.14 eV, 24% of their mean size"}, "rev-vdW-DF2_zero_point_change_to_the_top_eV": -0.01, "rev-vdW-DF2_prefactor_at_300_°C_per_s": "4.2e+12", "log10_rate_constant_per_s": {"rev-vdW-DF2": [7.6, 8.5, 9.1], "RPBE": [6.1, 7.2, 8.1], "BEEF-vdW": [6.9, 7.9, 8.6], "r²SCAN+rVV10": [6.0, 7.1, 8.0], "range": [1.6, 1.4, 1.1]}}, "top_in_rev-vdW-DF2": {"depth_Å": 2.29, "height_over_the_clean_face's_outermost_atoms_Å": -2.44, "nearest_neighbours_Å": {"Si": [1.8, 1.81]}, "nearest_other_guest_Å": 4.42, "bader_charge_e": -1.0, "largest_move_of_a_film_atom_Å": 1.19, "strain_energy_of_the_film_without_its_guests_on_the_structures_mesh_eV": 3.11, "wavenumbers_cm-1": "192 375", "it_and_its_neighbours_Å": "F 0.00 0.00 -2.44; Si 1.27 -0.86 -1.49; Si -0.66 0.06 -4.12; F -2.88 -3.38 1.33; F -0.48 0.52 1.92; F -3.29 2.85 1.50"}, "minima_on_its_two_sides_in_rev-vdW-DF2": {"outer": {"is": "deep", "depth_Å": 2.34, "eV_against_the_top_on_the_structures_mesh": -0.38}, "inner": {"is": "shallow", "depth_Å": 2.09, "eV_against_the_top_on_the_structures_mesh": -0.34}}}}, "doubts": ["Some of these results are doubtful; see the notes after them."], "notes_on_the_results": {"doubts": ["The shallow state isn't the lowest that was found. A structure with one of the film's atoms moved by over 1.5 Å lies 1.36 eV lower, in rev-vdW-DF2 on the structures' mesh, and such structures weren't sought for themselves.", "The deep state isn't the lowest that was found. A structure with a further guest on another site lies 0.16 eV lower, in rev-vdW-DF2 on the structures' mesh, and such structures weren't sought for themselves."]}, "run_times": ["rev-vdW-DF2 single points on a crystal at several volumes in VASP (3 atoms): 390 s on 16 vCPUs (AMD EPYC).", "RPBE single points on a crystal at several volumes in VASP (3 atoms): 37 s on 16 vCPUs (AMD EPYC).", "BEEF-vdW single points on a crystal at several volumes in VASP (3 atoms): 445 s on 16 vCPUs (AMD EPYC).", "r²SCAN+rVV10 single points on a crystal at several volumes in VASP (3 atoms): 148 s on 16 vCPUs (AMD EPYC).", "a search with the learned potential PET-MAD, 12 runs (72 to 76 atoms): 15 to 5,000 s each on 16 vCPUs (AMD EPYC, Intel Xeon).", "rev-vdW-DF2 relaxation of a slab in VASP, with the learned potential PET-MAD choosing the steps, 25 runs (72 to 76 atoms): 276 to 1,063 s each on 16 vCPUs (AMD EPYC, Intel Xeon).", "rev-vdW-DF2 single point on a slab in VASP, with Bader's charges by critic2, 15 runs (72 to 76 atoms): 323 to 1,004 s each on 16 vCPUs (AMD EPYC, Intel Xeon).", "RPBE, BEEF-vdW and r²SCAN+rVV10 single points on a slab in VASP, 9 runs (72 to 76 atoms): 1,417 to 6,904 s each on 16 vCPUs (AMD EPYC).", "rev-vdW-DF2 test for spin in VASP (72 atoms): 1,066 s on 16 vCPUs (AMD EPYC).", "rev-vdW-DF2 test for spin, force constants of a guest, and single point without it in VASP, 8 runs (76 atoms): 573 to 1,702 s each on 16 vCPUs (AMD EPYC, Intel Xeon).", "rev-vdW-DF2 search for a saddle in VASP, with the learned potential PET-MAD choosing the steps, 22 runs (76 atoms): 339 to 1,312 s each on 16 vCPUs (AMD EPYC, Intel Xeon).", "rev-vdW-DF2 band between two minima in VASP, with the learned potential PET-MAD choosing the steps (76 atoms): 753 s on 32 vCPUs (AMD EPYC).", "rev-vdW-DF2 relaxations from a saddle's two sides in VASP, with the learned potential PET-MAD choosing the steps, 6 runs (76 atoms): 578 to 1,655 s each on 16 vCPUs (AMD EPYC, Intel Xeon).", "rev-vdW-DF2 relaxation of a molecule, and its single points in four functionals, in VASP, 2 runs (2 atoms): 132 to 278 s each on 16 vCPUs (AMD EPYC, Intel Xeon)."]}